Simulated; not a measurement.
{"formula": "Ir2AuZn4", "space_group": "Cmmm", "property": "optical response and colour of a metal", "method": {"name": "r²SCAN", "program": "dft", "known_error": "In our tests on 21 metals, its reflectance near 633 nm missed the measured one by 4 percentage points in the median, but by 19 to 28 in copper, TiN and AuAl₂, and in an earlier test by 38 in VN."}, "notes": ["The spectrum is that of independent particles, without local fields or spin–orbit coupling. The free electrons' damping isn't calculated, but taken as 0.1 eV. The transitions between bands are smeared by 0.1 eV, and their lifetimes, which would smooth peaks and dips, are left out.", "A reflectance is a flat surface's at normal incidence, and the colour is that of its mirror reflection in daylight. They and ε are means over polarisations. The film is free-standing and has that mean ε, and the sunlight is AM1.5G. The sphere is far smaller than the wavelength, and a value for a range is a mean over photon energy. The dip is the lowest clear local minimum from 390 to 750 nm, and its place is only rough.", "The lowest plasmon is taken as the first energy at which ε₁ rises through zero with an ε₂ under 2, or under 5 if that zero is sharp. The strongest peak of energy loss can lie far higher. Over 8 eV ε₁ often grazes zero, so the plasmon can be many eV wide, and another zero could have counted. Its energy hasn't been tested against measurement."], "values": {"unscreened_plasma_energy_of_free_electrons_eV": 5.13, "least_unscreened_plasma_energy_over_polarisations_eV": 3.25, "polarisation_of_plasmon_and_onset": "along c", "lowest_plasmon_eV": 13.37, "interband_onset_eV": null, "reflectance_percent": {"450 nm": 40, "550 nm": 49, "633 nm": 53, "650 nm": 54}, "permittivity_at_633_nm": {"ε1": -2.1, "ε2": 12}, "dip_in_reflectance": {"wavelength_nm": 440, "reflectance_percent": 39}, "interband_ε2": {"0.5 eV": 51, "0.75 eV": 46, "1 eV": 25, "1.25 eV": 19, "1.5 eV": 15, "2 eV": 11, "3 eV": 11, "5 eV": 6.8}, "plasmonic_quality_−ε1/ε2_at_633_nm": 0.18, "colour_CIELAB": {"L*": 76, "a*": -1, "b*": 9, "C*": 9}, "sunlight_absorbed_by_an_opaque_piece_percent": 42, "daylight_through_a_10_nm_film_percent": 39, "width_of_hyperbolic_range_eV": 0.0, "absorption_of_a_small_sphere_in_water_um2_per_um3": {"400 to 700 nm": 21, "700 to 1350 nm": 5.7}, "mean_interband_ε2_from_800_to_2500_nm": 31}, "structure": {"cell": {"a": 5.899, "b": 8.574, "c": 4.244}, "sites": [["Ir", "4i", 0, 0.2667, 0], ["Au", "2c", 0.5, 0, 0.5], ["Zn", "4f", 0.25, 0.25, 0.5], ["Zn", "4g", 0.2116, 0, 0]], "relaxed_in": "r²SCAN", "starting_structure": "a guess, made by putting other elements into another crystal's structure, and relaxing or resizing it with learned potentials"}, "ground_state": {"method": "r²SCAN", "program": "dft", "energy_above_hull_meV_per_atom": 0, "magnetic_order": "none"}, "notes_on_the_results": {"notes": ["The free electrons' plasma energy is 5.13 eV (3.2 along a, 5.3 along b and 6.4 along c). The plasmon is given for light polarised along c, where the crystal conducts best. That polarisation's ε₁ first rises through zero at 2.69 eV, but with an ε₂ of 6.1 that is too damped to count as a plasmon. The lowest zero that is sharp, or has little loss, is the plasmon at 13.37 eV.", "Up to 8 eV, the mean ε₂ of the transitions between bands has local peaks of 58 at 0.6 eV and 13 at 3.8 eV. For light polarised along c, the ε₂ of the transitions between bands is already over 1 at 0.3 eV, the lowest energy that is looked at, so no onset is given. A clear window, in which it stays under 1 just above the plasmon, is looked for only where the plasmon lies under 5 eV.", "At 633 nm, by axis, ε is 8.8 + 10i along a, −8.9 + 16i along b and −6.1 + 8.6i along c. Depending on the polarisation, it reflects 37% along a, 63% along b and 59% along c, a contrast of 26 points.", "The absorption of a small sphere of it in water has no strong, clear peak between 0.5 and 5 eV, but rises to 66 μm² per μm³ by 5 eV. The sphere's plasmon needs ε₁ near −3.5 and a small ε₂.", "From 0.98 eV to 2.93 eV, ε₁ is negative for one polarisation and positive for another, and that is the widest of several such stretches. But to count as hyperbolic it has to be larger in size than ε₂ in both, and no such range is 0.05 eV wide. Within that stretch it comes nearest at 1.89 eV, where ε is 8.2 + 10i along a, −9.3 + 17i along b and −7.1 + 8.8i along c."]}, "run_times": {"this_property": ["r²SCAN single point with independent-particle optics (7 atoms, 576 k-points, 288-point k-mesh for the optics, 96 bands, k·p interpolation between the k-points): 69 s on 4 vCPUs (AMD EPYC)."]}}